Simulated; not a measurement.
{"material": "Zn(0001) on Sc₂O₃(110) (bixbyite structure)", "family": "metal films on oxides and halides", "design": {"metal": "Zn(0001)", "substrate": "Sc2O3(110)"}, "interface": "Zn(0001) on Sc₂O₃(110) (bixbyite structure)", "metal_structure": "hcp", "model": "A clean film on a clean face, at 0 K. It is strained to a common cell with at least six of its atoms to a layer, and never to a smaller one or a multiple of that, even where the two lattices match, so it usually meets the face at many different sites. The work of adhesion is the work to part them, or twice the metal's surface energy if that is less. The contact angle follows from it by the Young–Dupré equation.", "method": "r²SCAN+rVV10 with PAW at 450 eV, in the DFT code. The learned potential PET-MAD searched for the face's reconstruction and the film's placing, and DFT relaxed the lowest that it found, with the ceramic's lower half held and the film's outer layers rigid. There is no dipole correction. Each material's crystal and surface energy, and an insulator's band edges, were calculated once beforehand, and aren't among this design's timed runs.", "check_against_measurements": {"summary": "The work of adhesion was compared with published wetting, mostly read at second hand (Harding 1970, Ogino 1973, Li 1992, Gladkikh 2015, and others). Nearly all is of liquid drops, whose works were divided by 0.78, the median ratio of the liquids' measured tensions to the calculated surface energies. On 46 pairs, changes were 0.73 J/m² off, against 0.84 for predicting none, but changes of substrate alone were no better than predicting none, and Fe, Co and Ni on silica came out about 1 J/m² too low. So the least change is supported only for a change of metal. A single contact angle, fitted to all pairs, does better, at 0.60. Pairs that reacted in the laboratory were left out, though some are allowed here, such as Ti on MgO. The angle was not scored, and the height and the barrier are unchecked. Three pairs that were found later, on Y₂O₃ and BaTiO₃, were missed by 0.4 to 0.6 J/m², and leave those figures nearly as they are. Only 16 of the listed crystals were compared, so the rest are unchecked, as are films of Sb, Bi and compounds.", "properties": {"work of adhesion": {"bar": "missed, with an error in a change of 0.73 J/m² where at most 0.45 was allowed, and 73% of signs right where 80% were needed", "least_change_taken_as_resolved": "0.8 J/m²"}}, "failed": {"a work of adhesion's change between two substrates": "an error in a change of 0.68 J/m², against a bar of 0.45 and 0.60 for predicting no change"}}, "caution": "Some of these results are doubtful; see the notes after them.", "work_of_adhesion_J_per_m2": 0.78, "work_to_part_J_per_m2": 0.78, "work_to_part_before_sides_relax_J_per_m2": 1.3, "work_to_part_by_PET_MAD_J_per_m2": 0.59, "given_back_as_sides_relax_J_per_m2": {"film": 0.36, "ceramic": 0.16}, "contact_angle_degrees": 69, "metal_surface_energy_J_per_m2": 0.58, "ceramic_surface_energy_mean_of_both_faces_J_per_m2": 1.65, "first_layer_above_highest_ceramic_atom_angstrom": 2.28, "first_layer_to_nearest_ceramic_atom": {"Zn–Sc": {"least_angstrom": 3.0, "mean_angstrom": 3.21, "film_atoms": 22, "film_atoms_near_the_least": 17, "near_means_within_angstrom": 0.35}, "Zn–O": {"least_angstrom": 2.04, "mean_angstrom": 2.93, "film_atoms": 22, "film_atoms_near_the_least": 7, "near_means_within_angstrom": 0.35}}, "in_the_top_angstrom_of_a_cell_of_the_bare_face": "6 O and 4 Sc", "area_angstrom2": 136.2, "film_principal_strains": [0.0547, -0.0109], "angle_as_laid_between_film_shortest_in_plane_bond_and_face_shortest_repeat_degrees": 8.0, "k_mesh": [3, 2, 1], "electron_barrier_with_HSE06_edges_eV": 2.03, "ceramic_HSE06_gap_on_its_mesh_eV": 5.7, "barrier_range_over_the_middle_atoms_eV": 0.29, "barrier_definition": "The bulk's HSE06 conduction edge, lined up on the electrostatic potential at the slab's middle atoms, less the slab's r²SCAN+rVV10 Fermi level. The range is the span of those atoms' line-ups. That span is between single sites of a thin, relaxed slab, and isn't the mean's error. In 173 test designs the innermost atoms alone moved the mean by at most about 0.25 eV.", "bulk_HSE06_and_r2SCAN_edges_seconds_on_16_CPUs": 738, "structure_relaxed_by_PET_MAD": {"cell_angstrom": [[5.666, 8.012, 0.0], [-11.331, 8.012, 0.0], [0.0, 0.0, 33.097]], "elements": ["Sc", "Sc", "O", "O", "O", "O", "O", "O", "Sc", "Sc", "Sc", "Sc", "O", "O", "O", "O", "O", "O", "Sc", "Sc", "O", "O", "Sc", "Sc", "O", "O", "O", "O", "Sc", "Sc", "Sc", "Sc", "O", "O", "O", "O", "Sc", "Sc", "O", "O", "Sc", "Sc", "O", "O", "O", "O", "O", "O", "Sc", "Sc", "Sc", "Sc", "O", "O", "O", "O", "O", "O", "Sc", "Sc", "O", "O", "Sc", "Sc", "O", "O", "O", "O", "Sc", "Sc", "Sc", "Sc", "O", "O", "O", "O", "Sc", "Sc", "O", "O", "Sc", "Sc", "O", "O", "O", "O", "O", "O", "Sc", "Sc", "Sc", "Sc", "O", "O", "O", "O", "O", "O", "Sc", "Sc", "O", "O", "Sc", "Sc", "O", "O", "O", "O", "Sc", "Sc", "Sc", "Sc", "O", "O", "O", "O", "Sc", "Sc", "O", "O", "Sc", "Sc", "O", "O", "O", "O", "O", "O", "Sc", "Sc", "Sc", "Sc", "O", "O", "O", "O", "O", "O", "Sc", "Sc", "O", "O", "Sc", "Sc", "O", "O", "O", "O", "Sc", "Sc", "Sc", "Sc", "O", "O", "O", "O", "Sc", "Sc", "O", "O", "Zn", "Zn", "Zn", "Zn", "Zn", "Zn", "Zn", "Zn", "Zn", "Zn", "Zn", "Zn", "Zn", "Zn", "Zn", "Zn", "Zn", "Zn", "Zn", "Zn", "Zn", "Zn", "Zn", "Zn", "Zn", "Zn", "Zn", "Zn", "Zn", "Zn", "Zn", "Zn", "Zn", "Zn", "Zn", "Zn", "Zn", "Zn", "Zn", "Zn", "Zn", "Zn", "Zn", "Zn", "Zn", "Zn", "Zn", "Zn", "Zn", "Zn", "Zn", "Zn", "Zn", "Zn", "Zn", "Zn", "Zn", "Zn", "Zn", "Zn", "Zn", "Zn", "Zn", "Zn", "Zn", "Zn", "Zn", "Zn", "Zn", "Zn", "Zn", "Zn", "Zn", "Zn", "Zn", "Zn", "Zn", "Zn", "Zn", "Zn", "Zn", "Zn", "Zn", "Zn", "Zn", "Zn", "Zn", "Zn"], "positions_angstrom": [[1.056, 5.086, 5.617], [-1.777, 13.098, 5.617], [-5.975, 9.213, 5.5], [2.523, 9.213, 5.5], [-6.553, 14.744, 5.508], [-3.72, 6.732, 5.508], [0.433, 7.026, 5.58], [-8.065, 7.026, 5.58], [-7.3, 10.674, 5.794], [1.199, 10.674, 5.794], [-1.653, 6.725, 5.796], [-4.486, 14.737, 5.796], [-10.475, 8.684, 5.874], [-1.977, 8.684, 5.874], [-0.839, 4.728, 5.83], [-3.671, 12.741, 5.83], [2.112, 3.327, 5.669], [-0.72, 11.339, 5.669], [-4.054, 8.734, 5.96], [4.444, 8.734, 5.96], [-6.486, 11.991, 7.0], [-3.653, 3.979, 7.0], [1.596, 7.855, 7.01], [-6.903, 7.855, 7.01], [2.138, 5.746, 7.156], [-6.36, 5.746, 7.156], [-0.69, 2.316, 7.304], [-3.523, 10.328, 7.304], [-7.094, 13.99, 7.326], [-4.261, 5.977, 7.326], [1.361, 2.012, 7.245], [-1.472, 10.024, 7.245], [-7.857, 9.677, 7.42], [0.641, 9.677, 7.42], [-2.196, 6.198, 7.683], [-5.028, 14.211, 7.683], [-4.458, 12.124, 7.621], [-1.625, 4.112, 7.621], [3.655, 7.965, 7.674], [-4.843, 7.965, 7.674], [-7.31, 11.16, 8.888], [1.189, 11.16, 8.888], [-10.514, 8.743, 8.933], [-2.015, 8.743, 8.933], [0.821, 7.304, 8.915], [-7.677, 7.304, 8.915], [1.894, 3.238, 8.996], [-0.939, 11.25, 8.996], [1.614, 5.288, 9.134], [-6.884, 5.288, 9.134], [-4.035, 9.291, 9.107], [-1.202, 1.279, 9.107], [-0.41, 4.862, 9.195], [-3.242, 12.874, 9.195], [-7.555, 13.186, 9.267], [-4.722, 5.174, 9.267], [-5.269, 11.015, 9.269], [-2.437, 3.002, 9.269], [-1.206, 6.878, 9.362], [-9.705, 6.878, 9.362], [-4.995, 8.108, 10.507], [3.503, 8.108, 10.507], [-9.721, 9.876, 10.559], [-1.223, 9.876, 10.559], [-7.57, 10.054, 10.587], [0.928, 10.054, 10.587], [-5.253, 13.876, 10.77], [-2.42, 5.863, 10.77], [-7.082, 8.01, 10.808], [1.416, 8.01, 10.808], [-1.422, 4.009, 10.836], [-4.255, 12.021, 10.836], [-0.412, 2.149, 10.91], [-3.245, 10.161, 10.91], [1.897, 5.97, 11.083], [-6.601, 5.97, 11.083], [4.046, 6.153, 11.085], [-4.452, 6.153, 11.085], [-0.669, 7.912, 11.157], [-9.168, 7.912, 11.157], [-4.448, 9.158, 12.309], [-1.614, 1.148, 12.314], [-0.413, 4.991, 12.44], [-3.248, 13.007, 12.426], [1.894, 2.818, 12.428], [-0.93, 10.826, 12.424], [-5.258, 11.147, 12.491], [-2.416, 3.137, 12.503], [-1.613, 6.725, 12.561], [-4.449, 14.737, 12.56], [-7.286, 10.73, 12.565], [1.215, 10.732, 12.569], [-7.573, 12.791, 12.685], [-4.737, 4.777, 12.676], [-6.487, 8.733, 12.735], [2.015, 8.739, 12.734], [4.847, 7.29, 12.744], [-3.648, 7.283, 12.748], [1.617, 4.871, 12.83], [-6.884, 4.868, 12.827], [-9.302, 7.996, 14.012], [-0.793, 8.003, 14.008], [-1.214, 3.859, 14.069], [-4.049, 11.871, 14.048], [-3.503, 9.79, 14.058], [-0.674, 1.771, 14.089], [2.161, 6.346, 14.274], [-6.341, 6.327, 14.277], [-9.913, 10.01, 14.281], [-1.416, 10.024, 14.283], [4.255, 6.018, 14.294], [-4.255, 6.003, 14.289], [-5.009, 13.685, 14.38], [-2.163, 5.672, 14.403], [-7.826, 10.236, 14.574], [0.684, 10.252, 14.585], [-7.296, 8.141, 14.52], [1.216, 8.185, 14.532], [0.828, 4.008, 14.686], [-2.011, 12.02, 14.644], [-1.623, 7.14, 15.8], [-4.478, 15.115, 15.822], [-7.677, 12.756, 15.938], [-4.85, 4.744, 15.938], [-4.864, 11.265, 15.887], [-1.991, 3.27, 15.939], [4.729, 7.246, 15.965], [-3.753, 7.23, 15.944], [-4.06, 9.271, 16.035], [-1.2, 1.268, 16.071], [1.64, 5.322, 16.077], [-6.885, 5.254, 16.113], [-6.114, 8.851, 16.182], [2.408, 8.9, 16.219], [-10.368, 9.212, 16.206], [-1.923, 9.192, 16.178], [0.416, 7.042, 16.251], [-8.09, 6.998, 16.271], [-6.886, 10.862, 16.316], [1.572, 10.876, 16.398], [0.756, 4.155, 17.575], [-2.164, 12.025, 17.439], [-6.846, 13.812, 17.527], [-4.023, 5.854, 17.484], [-1.877, 6.058, 17.571], [-4.79, 13.95, 17.447], [-8.066, 9.849, 17.786], [0.339, 9.841, 17.699], [-1.417, 4.005, 17.743], [-4.248, 12.026, 17.713], [-7.11, 7.974, 17.694], [1.345, 8.058, 17.701], [2.493, 6.338, 17.864], [-5.981, 6.29, 17.887], [-3.786, 9.9, 17.997], [-0.817, 1.954, 18.051], [1.246, 2.234, 17.89], [-1.658, 10.188, 17.902], [-6.317, 11.872, 18.088], [-3.439, 3.971, 18.083], [-1.967, 20.92, 20.775], [-4.003, 19.253, 20.747], [-6.389, 17.247, 19.93], [-8.192, 15.463, 20.604], [-4.233, 21.355, 19.314], [-6.663, 20.139, 20.748], [-8.804, 17.95, 20.733], [-5.162, 23.712, 20.643], [-7.13, 22.49, 19.546], [-9.273, 20.422, 20.097], [-11.294, 18.804, 20.584], [-7.566, 24.888, 20.67], [-9.592, 23.044, 20.578], [-11.816, 21.597, 19.866], [-13.772, 19.59, 20.632], [-10.084, 25.61, 19.878], [-12.3, 24.229, 20.689], [-14.314, 22.167, 20.544], [-10.67, 28.174, 20.768], [-12.75, 26.652, 19.514], [-15.112, 24.69, 20.591], [-5.626, 14.753, 20.6], [-7.119, 14.434, 22.954], [-3.488, 20.594, 22.992], [-5.605, 18.767, 22.788], [-7.614, 16.987, 22.932], [-4.012, 23.131, 22.902], [-6.03, 21.368, 22.948], [-8.181, 19.532, 22.892], [-10.249, 17.689, 22.943], [-6.601, 23.858, 22.904], [-8.636, 22.038, 22.901], [-10.716, 20.281, 22.906], [-12.797, 18.439, 22.929], [-9.193, 24.59, 22.756], [-11.235, 22.792, 22.699], [-13.242, 21.011, 22.867], [-9.67, 27.131, 22.954], [-11.703, 25.36, 23.0], [-13.794, 23.554, 22.893], [-15.828, 21.723, 22.926], [-12.232, 27.864, 22.917], [-2.943, 18.05, 22.834], [-5.085, 16.241, 22.958], [-1.918, 20.99, 25.227], [-3.978, 19.169, 25.227], [-6.038, 17.348, 25.227], [-8.099, 15.527, 25.227], [-4.493, 21.718, 25.227], [-6.554, 19.897, 25.227], [-8.614, 18.076, 25.227], [-5.008, 24.268, 25.227], [-7.069, 22.446, 25.227], [-9.129, 20.626, 25.227], [-11.189, 18.805, 25.227], [-7.584, 24.996, 25.227], [-9.644, 23.175, 25.227], [-11.704, 21.354, 25.227], [-13.764, 19.533, 25.227], [-10.159, 25.724, 25.227], [-12.219, 23.903, 25.227], [-14.279, 22.082, 25.227], [-10.674, 28.274, 25.227], [-12.734, 26.453, 25.227], [-14.794, 24.632, 25.227], [-5.523, 14.798, 25.227], [-7.069, 14.434, 27.597], [-3.463, 20.626, 27.597], [-5.523, 18.804, 27.597], [-7.584, 16.984, 27.597], [-3.978, 23.175, 27.597], [-6.038, 21.354, 27.597], [-8.099, 19.533, 27.597], [-10.159, 17.712, 27.597], [-6.554, 23.903, 27.597], [-8.614, 22.082, 27.597], [-10.674, 20.261, 27.597], [-12.734, 18.44, 27.597], [-9.129, 24.632, 27.597], [-11.189, 22.811, 27.597], [-13.249, 20.99, 27.597], [-9.644, 27.181, 27.597], [-11.704, 25.36, 27.597], [-13.764, 23.539, 27.597], [-15.824, 21.718, 27.597], [-12.219, 27.909, 27.597], [-2.948, 18.076, 27.597], [-5.008, 16.255, 27.597]]}, "structure_relaxed_by_DFT": {"cell_angstrom": [[5.666, 8.012, 0.0], [-11.331, 8.012, 0.0], [0.0, 0.0, 33.097]], "elements": ["Sc", "Sc", "O", "O", "O", "O", "O", "O", "Sc", "Sc", "Sc", "Sc", "O", "O", "O", "O", "O", "O", "Sc", "Sc", "O", "O", "Sc", "Sc", "O", "O", "O", "O", "Sc", "Sc", "Sc", "Sc", "O", "O", "O", "O", "Sc", "Sc", "O", "O", "Sc", "Sc", "O", "O", "O", "O", "O", "O", "Sc", "Sc", "Sc", "Sc", "O", "O", "O", "O", "O", "O", "Sc", "Sc", "O", "O", "Sc", "Sc", "O", "O", "O", "O", "Sc", "Sc", "Sc", "Sc", "O", "O", "O", "O", "Sc", "Sc", "O", "O", "Sc", "Sc", "O", "O", "O", "O", "O", "O", "Sc", "Sc", "Sc", "Sc", "O", "O", "O", "O", "O", "O", "Sc", "Sc", "O", "O", "Sc", "Sc", "O", "O", "O", "O", "Sc", "Sc", "Sc", "Sc", "O", "O", "O", "O", "Sc", "Sc", "O", "O", "Sc", "Sc", "O", "O", "O", "O", "O", "O", "Sc", "Sc", "Sc", "Sc", "O", "O", "O", "O", "O", "O", "Sc", "Sc", "O", "O", "Sc", "Sc", "O", "O", "O", "O", "Sc", "Sc", "Sc", "Sc", "O", "O", "O", "O", "Sc", "Sc", "O", "O", "Zn", "Zn", "Zn", "Zn", "Zn", "Zn", "Zn", "Zn", "Zn", "Zn", "Zn", "Zn", "Zn", "Zn", "Zn", "Zn", "Zn", "Zn", "Zn", "Zn", "Zn", "Zn", "Zn", "Zn", "Zn", "Zn", "Zn", "Zn", "Zn", "Zn", "Zn", "Zn", "Zn", "Zn", "Zn", "Zn", "Zn", "Zn", "Zn", "Zn", "Zn", "Zn", "Zn", "Zn", "Zn", "Zn", "Zn", "Zn", "Zn", "Zn", "Zn", "Zn", "Zn", "Zn", "Zn", "Zn", "Zn", "Zn", "Zn", "Zn", "Zn", "Zn", "Zn", "Zn", "Zn", "Zn", "Zn", "Zn", "Zn", "Zn", "Zn", "Zn", "Zn", "Zn", "Zn", "Zn", "Zn", "Zn", "Zn", "Zn", "Zn", "Zn", "Zn", "Zn", "Zn", "Zn", "Zn", "Zn"], "positions_angstrom": [[1.056, 5.086, 5.617], [-1.777, 13.098, 5.617], [-5.975, 9.213, 5.5], [2.523, 9.213, 5.5], [-6.553, 14.744, 5.508], [-3.72, 6.732, 5.508], [0.433, 7.026, 5.58], [-8.065, 7.026, 5.58], [-7.3, 10.674, 5.794], [1.199, 10.674, 5.794], [-1.653, 6.725, 5.796], [-4.486, 14.737, 5.796], [-10.475, 8.684, 5.874], [-1.977, 8.684, 5.874], [-0.839, 4.728, 5.83], [-3.671, 12.741, 5.83], [2.112, 3.327, 5.669], [-0.72, 11.339, 5.669], [-4.054, 8.734, 5.96], [4.444, 8.734, 5.96], [-6.486, 11.991, 7.0], [-3.653, 3.979, 7.0], [1.596, 7.855, 7.01], [-6.903, 7.855, 7.01], [2.138, 5.746, 7.156], [-6.36, 5.746, 7.156], [-0.69, 2.316, 7.304], [-3.523, 10.328, 7.304], [-7.094, 13.99, 7.326], [-4.261, 5.977, 7.326], [1.361, 2.012, 7.245], [-1.472, 10.024, 7.245], [-7.857, 9.677, 7.42], [0.641, 9.677, 7.42], [-2.196, 6.198, 7.683], [-5.028, 14.211, 7.683], [-4.458, 12.124, 7.621], [-1.625, 4.112, 7.621], [3.655, 7.965, 7.674], [-4.843, 7.965, 7.674], [-7.31, 11.16, 8.888], [1.189, 11.16, 8.888], [-10.514, 8.743, 8.933], [-2.015, 8.743, 8.933], [0.821, 7.304, 8.915], [-7.677, 7.304, 8.915], [1.894, 3.238, 8.996], [-0.939, 11.25, 8.996], [1.614, 5.288, 9.134], [-6.884, 5.288, 9.134], [-4.035, 9.291, 9.107], [-1.202, 1.279, 9.107], [-0.41, 4.862, 9.195], [-3.242, 12.874, 9.195], [-7.555, 13.186, 9.267], [-4.722, 5.174, 9.267], [-5.269, 11.015, 9.269], [-2.437, 3.002, 9.269], [-1.206, 6.878, 9.362], [-9.705, 6.878, 9.362], [-4.995, 8.108, 10.507], [3.503, 8.108, 10.507], [-9.721, 9.876, 10.559], [-1.223, 9.876, 10.559], [-7.57, 10.054, 10.587], [0.928, 10.054, 10.587], [-5.253, 13.876, 10.77], [-2.42, 5.863, 10.77], [-7.082, 8.01, 10.808], [1.416, 8.01, 10.808], [-1.422, 4.009, 10.836], [-4.255, 12.021, 10.836], [-0.412, 2.149, 10.91], [-3.245, 10.161, 10.91], [1.897, 5.97, 11.083], [-6.601, 5.97, 11.083], [4.046, 6.153, 11.085], [-4.452, 6.153, 11.085], [-0.669, 7.912, 11.157], [-9.168, 7.912, 11.157], [-4.451, 9.156, 12.318], [-1.618, 1.147, 12.324], [-0.409, 4.991, 12.423], [-3.242, 13.006, 12.411], [1.894, 2.815, 12.415], [-0.933, 10.822, 12.414], [-5.259, 11.148, 12.48], [-2.418, 3.139, 12.493], [-1.613, 6.72, 12.575], [-4.451, 14.731, 12.571], [-7.289, 10.728, 12.576], [1.212, 10.73, 12.58], [-7.57, 12.788, 12.675], [-4.734, 4.774, 12.668], [-6.485, 8.725, 12.728], [2.016, 8.734, 12.727], [4.846, 7.288, 12.739], [-3.649, 7.281, 12.742], [1.619, 4.869, 12.843], [-6.881, 4.865, 12.839], [-9.3, 7.992, 13.996], [-0.792, 8.002, 13.997], [-1.205, 3.853, 14.073], [-4.041, 11.866, 14.05], [-3.495, 9.784, 14.041], [-0.668, 1.767, 14.072], [2.164, 6.347, 14.264], [-6.336, 6.326, 14.27], [-9.911, 10.006, 14.285], [-1.411, 10.018, 14.29], [4.251, 6.017, 14.307], [-4.252, 6.0, 14.302], [-5.006, 13.678, 14.367], [-2.159, 5.668, 14.393], [-7.825, 10.234, 14.559], [0.686, 10.254, 14.571], [-7.296, 8.137, 14.532], [1.219, 8.182, 14.545], [0.831, 4.005, 14.664], [-2.008, 12.016, 14.635], [-1.621, 7.137, 15.811], [-4.482, 15.119, 15.821], [-7.674, 12.748, 15.923], [-4.841, 4.739, 15.924], [-4.855, 11.258, 15.866], [-1.974, 3.272, 15.927], [4.729, 7.243, 15.953], [-3.75, 7.225, 15.937], [-4.055, 9.269, 16.036], [-1.187, 1.271, 16.08], [1.64, 5.325, 16.097], [-6.875, 5.26, 16.13], [-6.105, 8.842, 16.167], [2.422, 8.899, 16.196], [-10.361, 9.211, 16.19], [-1.924, 9.188, 16.169], [0.42, 7.052, 16.24], [-8.09, 7.0, 16.258], [-6.88, 10.855, 16.32], [1.588, 10.881, 16.401], [0.74, 4.142, 17.525], [-2.162, 12.013, 17.414], [-6.848, 13.795, 17.53], [-4.009, 5.848, 17.493], [-1.864, 6.053, 17.563], [-4.791, 13.93, 17.408], [-8.064, 9.836, 17.749], [0.338, 9.839, 17.643], [-1.396, 4.002, 17.745], [-4.244, 12.015, 17.703], [-7.106, 7.97, 17.694], [1.371, 8.058, 17.696], [2.486, 6.325, 17.834], [-5.979, 6.277, 17.861], [-3.788, 9.902, 17.976], [-0.807, 1.945, 18.026], [1.251, 2.244, 17.894], [-1.651, 10.181, 17.906], [-6.312, 11.86, 18.064], [-3.428, 3.972, 18.076], [-1.952, 20.965, 20.722], [-3.99, 19.226, 20.706], [-6.335, 17.368, 20.015], [-8.145, 15.492, 20.571], [-4.308, 21.458, 19.417], [-6.6, 20.068, 20.713], [-8.797, 17.975, 20.667], [-5.099, 24.001, 20.593], [-7.041, 22.466, 19.599], [-9.233, 20.481, 20.13], [-11.269, 18.825, 20.562], [-7.598, 24.904, 20.649], [-9.618, 23.073, 20.546], [-11.81, 21.516, 19.892], [-13.775, 19.594, 20.618], [-10.112, 25.623, 19.878], [-12.268, 24.168, 20.654], [-14.311, 22.16, 20.538], [-10.678, 28.218, 20.715], [-12.751, 26.643, 19.557], [-14.996, 24.698, 20.555], [-5.589, 14.812, 20.536], [-7.114, 14.446, 22.91], [-3.485, 20.609, 22.922], [-5.574, 18.802, 22.821], [-7.608, 17.001, 22.882], [-4.011, 23.135, 22.861], [-6.043, 21.367, 22.907], [-8.177, 19.535, 22.839], [-10.241, 17.687, 22.867], [-6.591, 23.85, 22.858], [-8.625, 22.046, 22.853], [-10.71, 20.277, 22.888], [-12.783, 18.44, 22.886], [-9.18, 24.596, 22.769], [-11.218, 22.793, 22.731], [-13.25, 21.012, 22.85], [-9.671, 27.138, 22.895], [-11.704, 25.36, 22.946], [-13.785, 23.559, 22.866], [-15.837, 21.738, 22.872], [-12.231, 27.867, 22.846], [-2.945, 18.056, 22.836], [-5.073, 16.262, 22.886], [-1.944, 20.99, 25.132], [-4.004, 19.169, 25.132], [-6.064, 17.348, 25.132], [-8.124, 15.527, 25.132], [-4.519, 21.719, 25.132], [-6.579, 19.898, 25.132], [-8.64, 18.077, 25.132], [-5.034, 24.268, 25.132], [-7.094, 22.447, 25.132], [-9.155, 20.626, 25.132], [-11.215, 18.805, 25.132], [-7.609, 24.996, 25.132], [-9.67, 23.176, 25.132], [-11.73, 21.355, 25.132], [-13.79, 19.534, 25.132], [-10.185, 25.725, 25.132], [-12.245, 23.904, 25.132], [-14.305, 22.083, 25.132], [-10.7, 28.274, 25.132], [-12.76, 26.453, 25.132], [-14.82, 24.632, 25.132], [-5.549, 14.799, 25.132], [-7.094, 14.435, 27.502], [-3.489, 20.626, 27.502], [-5.549, 18.805, 27.502], [-7.609, 16.984, 27.502], [-4.004, 23.176, 27.502], [-6.064, 21.354, 27.502], [-8.124, 19.534, 27.502], [-10.185, 17.712, 27.502], [-6.579, 23.904, 27.502], [-8.64, 22.083, 27.502], [-10.7, 20.262, 27.502], [-12.76, 18.441, 27.502], [-9.155, 24.632, 27.502], [-11.215, 22.811, 27.502], [-13.275, 20.99, 27.502], [-9.67, 27.182, 27.502], [-11.73, 25.361, 27.502], [-13.79, 23.54, 27.502], [-15.85, 21.719, 27.502], [-12.245, 27.91, 27.502], [-2.974, 18.077, 27.502], [-5.034, 16.256, 27.502]]}, "notes_on_the_results": {"warnings": ["The first layer has been pulled out of shape. For 1 of its 22 Zn, the nearest atom of the film's other layers is 3.70 Å away, against 2.81 Å as it was laid. Parting the film just behind that layer wasn't calculated."]}, "run_times": ["search of a film's placings with PET-MAD (248 atoms): 195 s on 16 vCPUs (Intel Xeon).", "r²SCAN+rVV10 relaxation of a slab (248 atoms): 544 s on 60 vCPUs (AMD EPYC).", "r²SCAN+rVV10 relaxation of a slab, 4 runs (88 to 160 atoms): 72 to 772 s each on 16 vCPUs (AMD EPYC).", "r²SCAN+rVV10 levels of a slab (248 atoms): 115 s on 60 vCPUs (AMD EPYC)."]}